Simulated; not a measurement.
{"formula": "Sc4Ga3Al", "space_group": "Pmm2", "property": "electric field gradients and quadrupole couplings", "method": {"name": "r²SCAN", "program": "dft", "known_error": "In our tests on 74 crystals, none a known magnet or with a U, 83 quadrupole couplings lay typically 10% from the measured ones, but small ones can be far off, and in four salts with nearly degenerate d orbitals Fe's Mössbauer splittings were mostly 1.6 to 3 times too large."}, "notes": ["The gradients are for atoms at rest. Vzz is the tensor's principal value of largest size. A coupling is the size of eQVzz/h, for the isotope's tabulated quadrupole moment Q (Stone, IAEA, INDC(NDS)-0833, 2021). A site's number counts its element's sites in the structure's order.", "The gradients are those of the magnetic state, whose order, uneven filling of the orbitals or slight distortion can give a site a gradient or an asymmetry that the structure's symmetry forbids. Where it makes a site's atoms differ, the largest is given. An NQR line leaves out the hyperfine field of that order, which would split it."], "caution": "Some of these results are doubtful; see the notes after them.", "values": {"sites": {"Sc1": {"Vzz_1e21_V_per_m2": 0.9, "asymmetry": 0.43, "isotope": "45Sc", "quadrupole_coupling_size_MHz": 4.78, "highest_NQR_line_MHz": 1.0}, "Sc2": {"Vzz_1e21_V_per_m2": -0.81, "asymmetry": 0.47, "isotope": "45Sc", "quadrupole_coupling_size_MHz": 4.32, "highest_NQR_line_MHz": 0.904}, "Sc3": {"Vzz_1e21_V_per_m2": 0.75, "asymmetry": 0.76, "isotope": "45Sc", "quadrupole_coupling_size_MHz": 4.01, "highest_NQR_line_MHz": 0.807}, "Sc4": {"Vzz_1e21_V_per_m2": 0.88, "asymmetry": 0.53, "isotope": "45Sc", "quadrupole_coupling_size_MHz": 4.69, "highest_NQR_line_MHz": 0.976}, "Ga1": {"Vzz_1e21_V_per_m2": 2.46, "asymmetry": 0.89, "isotope": "69Ga", "quadrupole_coupling_size_MHz": 10.2, "highest_NQR_line_MHz": 5.72}, "Ga2": {"Vzz_1e21_V_per_m2": 2.4, "asymmetry": 0.75, "isotope": "69Ga", "quadrupole_coupling_size_MHz": 9.93, "highest_NQR_line_MHz": 5.41}, "Ga3": {"Vzz_1e21_V_per_m2": 1.01, "asymmetry": 0.84, "isotope": "69Ga", "quadrupole_coupling_size_MHz": 4.19, "highest_NQR_line_MHz": 2.33}, "Al": {"Vzz_1e21_V_per_m2": 0.82, "asymmetry": 0.3, "Vzz_axis": "along b", "isotope": "27Al", "quadrupole_coupling_size_MHz": 2.91, "highest_NQR_line_MHz": 0.858}}}, "structure": {"cell": {"a": 4.043, "b": 3.902, "c": 10.257}, "sites": [["Sc", "1a", 0, 0, 0], ["Sc", "1b", 0, 0.5, 0.2822], ["Sc", "1c", 0.5, 0, 0.5039], ["Sc", "1d", 0.5, 0.5, 0.7775], ["Ga", "1a", 0, 0, 0.7194], ["Ga", "1b", 0, 0.5, 0.5611], ["Ga", "1c", 0.5, 0, 0.2241], ["Al", "1d", 0.5, 0.5, 0.066]], "relaxed_in": "r²SCAN", "starting_structure": "a calculated one from the Alexandria database"}, "ground_state": {"method": "r²SCAN", "program": "dft", "energy_above_hull_meV_per_atom": 37, "magnetic_order": "ferromagnetic", "kind_of_order_is_decided_in_this_method": false}, "notes_on_the_results": {"notes": ["By Löwdin's projections, Al's p orbital along the axis of Vzz holds 0.75 electrons, and the two across it 0.94 each on average. These counts move charge from anions to cations, so they compare only between sites with like neighbours, and to about 0.03 electron. In our tests an imbalance of under 0.2 electron followed the gradient poorly.", "At Sc1, Sc2, Sc3, Sc4, Ga1, Ga2 and Ga3, a coarser mesh of k-points may change the gradient by up to a quarter, or by 0.04 × 10²¹ V/m² where it is small.", "Where the asymmetry is near 1, Vzz's sign and axis say little.", "The remaining notes are on the crystal's structure and ground state.", "The magnetic order is undecided, since the lowest states are too close to rank with confidence. DFT often gives a metal weak moments that the real one lacks, so this one's may not be real."]}, "run_times": {"this_property": ["r²SCAN single point with electric field gradients, 2 runs (8 atoms, spin-polarised): 58 s (1,170 k-points) and 96 s (2,496 k-points) on 16 vCPUs (AMD EPYC).", "r²SCAN single point (8 atoms, 560 k-points, spin-polarised): 49 s on 16 vCPUs (AMD EPYC).", "Together these used 54 vCPU-minutes."]}}